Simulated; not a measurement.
{"formula": "SrB4O6F2", "space_group": "P-1", "property": "Seebeck coefficient against doping and temperature", "of": {"carriers": "electrons"}, "method": {"name": "Boltzmann equation at a constant relaxation time, on r²SCAN's bands with spin–orbit coupling", "program": "The DFT code and BoltzTraP2 26.3.1", "known_error": "In our only tests with gaps over 1 eV in r²SCAN, on three oxides and TiCoSb, whose gaps reach 2.2 eV, it fell short of all 14 measured coefficients, typically by a third. Our checks add no k-points between the lines that a note describes, so a value can occasionally be off by several times what they show, above all where many bands cross near an edge, as in a supercell."}, "notes": ["Each mass is that of one parabolic band with as many electrons and the same conductivity or Seebeck coefficient.", "The values without an axis are for grains of all orientations side by side. In so low a symmetry the axes are the conductivity's principal ones, which are found anew at each doping and temperature.", "While one sign of carrier conducts, the coefficient depends on how the relaxation time changes with energy, and not on its length. The second set of values has scattering in proportion to the density of states, which in doped crystals missed measurements by more, nearly always falling short, and sometimes had the wrong sign.", "The highest power factor is sought among the dopings of 10¹⁷ to 10²¹ per cm³ that give the coefficient the carriers' own sign, and leave the Fermi level within 0.5 eV of the gap.", "Doping only moves the Fermi level in the static crystal's bands, which is crude at 10²¹ per cm³. Phonon drag and polarons are left out, and whether the crystal can be so doped or so heated isn't calculated.", "The remaining notes are on the crystal's structure and ground state.", "The gap in r²SCAN is typically 20 to 30% too narrow, by our tests."], "caution": "Some of these results are doubtful; see the notes after them.", "values": {"net_doping_per_cm3": [1e+18, 1e+19, 1e+20, 1e+21], "seebeck_coefficient_microvolt_per_K": {"300 K": [-439, -245, -87, null], "600 K": [-529, -332, -151, null], "900 K": [-582, -385, -196, -60]}, "seebeck_coefficient_with_scattering_by_density_of_states_microvolt_per_K": {"300 K": [-394, -204, -60, null], "600 K": [-482, -286, -112, null], "900 K": [-533, -336, -152, -30]}, "seebeck_coefficient_by_axis_microvolt_per_K": {"best conducting": {"300 K": [-439, -246, -88, null], "600 K": [-530, -333, -152, null], "900 K": [-584, -386, -198, -62]}, "second": {"300 K": [-438, -245, -87, null], "600 K": [-528, -332, -150, null], "900 K": [-581, -384, -195, -59]}, "third": {"300 K": [-438, -245, -86, null], "600 K": [-528, -331, -150, null], "900 K": [-581, -383, -194, -58]}}, "conductivity_over_relaxation_time_1e18_per_ohm_m_s": {"300 K": [0.043, 0.43, 4.2, null], "600 K": [0.042, 0.42, 4.1, null], "900 K": [0.041, 0.41, 4.0, 36]}, "conductivity_over_relaxation_time_by_axis_1e18_per_ohm_m_s": {"best conducting": {"300 K": [0.053, 0.53, 5.2, null], "600 K": [0.053, 0.53, 5.2, null], "900 K": [0.052, 0.52, 5.1, 46]}, "second": {"300 K": [0.039, 0.39, 3.8, null], "600 K": [0.038, 0.38, 3.7, null], "900 K": [0.037, 0.37, 3.6, 31]}, "third": {"300 K": [0.037, 0.37, 3.6, null], "600 K": [0.036, 0.36, 3.5, null], "900 K": [0.035, 0.35, 3.4, 29]}}, "fermi_level_above_the_conduction_band_bottom_eV": {"300 K": [-0.07, 0.0, 0.11, null], "600 K": [-0.19, -0.07, 0.09, null], "900 K": [-0.33, -0.15, 0.06, 0.5]}, "conductivity_mass_in_electron_masses": {"300 K": [0.65, 0.66, 0.67, null], "600 K": [0.67, 0.67, 0.68, null], "900 K": [0.68, 0.69, 0.7, 0.79]}, "seebeck_mass_in_electron_masses": {"300 K": [0.65, 0.65, 0.66, null], "600 K": [0.66, 0.66, 0.66, null], "900 K": [0.66, 0.66, 0.67, 0.68]}, "highest_power_factor_over_relaxation_time_1e10_W_per_m_K2_s": {"300 K": 3.4, "600 K": 9.5, "900 K": 17}, "doping_at_that_power_factor_per_cm3": {"300 K": 4e+19, "600 K": 1e+20, "900 K": 2e+20}, "seebeck_coefficient_at_that_power_factor_microvolt_per_K": {"300 K": -134, "600 K": -133, "900 K": -136}, "gap_of_these_bands_eV": 6.56}, "structure": {"cell": {"a": 6.485, "b": 6.56, "c": 9.236, "alpha": 68.4, "beta": 77.26, "gamma": 60.6}, "sites": [["Sr", "2i", 0.2064, 0.1218, 0.2667], ["B", "2i", 0.1245, 0.2281, 0.7298], ["B", "2i", 0.3178, 0.5959, 0.2801], ["B", "2i", 0.2897, 0.4318, 0.8282], ["B", "2i", 0.3492, 0.8073, 0.6997], ["O", "2i", 0.0837, 0.762, 0.2966], ["O", "2i", 0.1142, 0.4238, 0.7556], ["O", "2i", 0.2243, 0.6831, 0.8093], ["O", "2i", 0.3286, 0.0196, 0.7294], ["O", "2i", 0.3937, 0.3515, 0.3146], ["O", "2i", 0.4688, 0.6987, 0.2307], ["F", "2i", 0.2545, 0.892, 0.5452], ["F", "2i", 0.279, 0.3021, -0.008]], "relaxed_in": "r²SCAN", "starting_structure": "a calculated one from the Open Quantum Materials Database"}, "ground_state": {"method": "r²SCAN", "program": "dft", "energy_above_hull_meV_per_atom": 4, "magnetic_order": "none"}, "notes_on_the_results": {"notes": ["The bands have a gap of 6.56 eV, against a gap of 6.56 eV without spin–orbit coupling.", "Within 0.3 eV of their bottom, the conduction bands have minima at Γ (one valley).", "The sums count the calculated bands' states within 1.2 eV of the band edges, with BoltzTraP2's limit on the Fermi function's argument (fd._FD_XMAX) set to 60. For the second set, our script finds the mean squared velocity at each energy in bins of 0.005 meV, on up to eight randomly shifted k-meshes.", "BoltzTraP2 interpolated the bands from 772 k-points that symmetry leaves distinct, and misses further points near the edges by about 1 meV. The crystal's lattice planes lie up to 8.6 Å apart, so each k-point near a band edge was put on a line of 16 across the zone, at right angles to those planes. As a check, the sums were repeated with lines of half as many, and with a Fourier series that is smoother from one line to the next, each time with other random shifts. That changes the given tables of Seebeck coefficients and conductivities by 5% or less, with a coefficient's size taken as at least 86 μV/K and at most 500.", "A null Seebeck coefficient at one doping is where the Fermi level would lie over 0.5 eV beyond the gap, which wasn't calculated."]}, "run_times": {"this_property": ["r²SCAN+SOC single point with band energies, 3 runs (26 atoms, 32 k-points): from 26 s (bands at 53 k-points) to 66 s (bands at 120 k-points) on 16 vCPUs (AMD EPYC), summing to 2.3 min.", "r²SCAN+SOC single point with band energies, 3 runs (26 atoms, 32 k-points): from 2.8 min (bands at 190 k-points) to 8.2 min (bands at 191 k-points) on 16 vCPUs (Intel Xeon), summing to 16 min.", "BoltzTraP2, band interpolation and Boltzmann transport, 3 runs (26 atoms, 14 bands): from 72 s to 75 s (both of those: 772 irreducible k-points) on 4 vCPUs (Intel Xeon), summing to 3.7 min.", "BoltzTraP2, band interpolation and search for valleys (26 atoms, 14 bands, 207 irreducible k-points): 3 s on 4 vCPUs (AMD EPYC).", "Together these used 5.1 vCPU-hours."]}}